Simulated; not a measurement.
{"film": "amorphous In–Ga–Zn oxide (In:Ga:Zn = 3:2:1)", "defect": "an oxygen vacancy", "method": "Plane-wave PAW DFT in VASP 6.6.1, with the potentials In_d, Ga_d_GW, Zn, O and H, at 450 eV, in a periodic amorphous cell of about 72 metal atoms, made self-consistent at the one k-point (¼, ¼, ¼). Each run begins with a rough one in PBEsol, which in a charged cell gives a BRMIX warning, as it starts from neutral atoms. Every run is a single point at a structure that r²SCAN relaxed in our DFT code, in a cell that a learned potential had quenched. A defect's structure is a minimum from a search about one site. It needn't be the lowest there, nor its charge the stable one. The cell has one defect for about 100 O, and a uniform background cancels any charge. Its O are matched to the perfect film's by the least movement, which also names any vacant site, and a distance from the defect is from the nearest of that site and its H. The O K edge is the absorption of X-rays by one O's 1s electron, in the dipole approximation, as the mean of three polarisations. The cell is made self-consistent, without spin, with a whole 1s electron or half of one taken from that O and from the cell, in the meta-GGA r²SCAN or LAK. With that density held, the empty levels are found at four special k-points. A line's energy is its level, plus the cost in total energy of the whole hole in the same functional, plus one constant for each method, which puts crystalline ZnO's highest peak at 537.6 eV, the median of seven published spectra, which span 1.1 eV. Lines are Gaussians, 1 eV wide at half height, and there are no vibrations or excitations of a second electron. Everything is for 528 to 548 eV. The edge is where the cross-section first reaches 0.25 Mb, the mean energy is weighted by it, and a peak is a maximum that stands out by 3% of the highest. An initial-state shift is the depth of r²SCAN's 1s level with no hole, less the mean in the perfect cell. For that, the levels of the half of the atoms that lie furthest from the defect are aligned with the perfect cell's. The O is the hydroxyl's, or at a vacancy the one within 4 Å whose level the vacancy changes most, up or down. It's compared with the O at the same site of the perfect film. A film's spectrum would be the mean over all its O. The initial-state shifts aren't corrected for the charged defect's periodic images or background. In, Ga and Zn count as bonded to O within 2.65, 2.35 and 2.5 Å, and to H within 2.45, 2.2 and 2.25, and H to O within 1.3.", "film's_making": "The film is modelled by 8 cubic, periodic and stoichiometric cells of 174 atoms, with no surface and no hydrogen of their own. A learned potential cooled each from a melt, at 10 K/ps from 1,900 to 700 K, at no pressure. r²SCAN relaxed the cells to zero pressure, though a cube keeps a shear stress of about 1 GPa, and aged them: it put a vacancy (neutral, and +2) or a proton at each O, or a hydride beside each metal atom, relaxed, undid that and relaxed again, and kept any form that was over 0.04 eV lower with no O–O or metal–metal bond. A wider search can still find lower ones. A sputtered or ALD film isn't made so, and its structure may differ.", "known_errors": "At three sites in r²SCAN with a whole hole, a 3×3×3 mesh in place of the four k-points changed the cross-section by 1% on average, and moved the edge and peaks by at most 0.1 eV, though a faint peak can come or go. No larger cell was tried, and no second code has repeated a spectrum.", "lab_check": "Six measured peaks of crystalline β-Ga₂O₃, In₂O₃ and Mg(OH)₂ were compared with our nearest ones. On the scale that we had fixed beforehand, from the highest peaks of ZnO and MgO, r²SCAN's with a whole hole were 1.0 eV off on average, or 30% of the peaks' spacing, which misses our bar of 15%. That matched different peaks of MgO, so after seeing the spectra we set the scale here on ZnO alone. On it the miss is 0.5 eV (15%) with a whole hole in either functional, which is no fresh test. Half a hole does as well on the oxides, but gives no separate first peak in the hydroxide. The heights weren't checked, and we found no measured spectrum of a film like these or of a defect.", "series": "O K edges: oxygen vacancies in amorphous In–Ga–Zn oxide (In:Ga:Zn = 3:2:1)", "cell": {"name": "cell 1, site 154, from a later search", "atoms_with_no_defect": "In36 Ga24 Zn12 O102", "side_Å": 13.07, "film's_density_g/cm³": 6.15}, "charge": "+2", "metals_about_the_vacant_site_in_the_perfect_film": "InGa2Zn", "atoms_within_4_Å_of_the_defect_or_described_below,_by_their_numbers_in_this_cell,_xyz_in_Å": "the vacant site: 0.00 0.00 0.00; In 34: -0.16 1.69 -1.50; O 101: -0.87 -1.57 -1.48; O 169: 1.48 0.71 1.80; Zn 61: -2.13 -1.19 -0.16; O 80: -0.64 2.34 0.64; O 158: -2.42 0.38 0.92; O 105: 0.94 -2.31 0.89; Ga 46: 0.68 -2.40 -0.89; Ga 43: -0.39 1.25 2.33; O 160: 1.88 1.74 -1.03; Ga 38: 2.61 1.62 0.64; Ga 40: -2.49 2.08 0.24; In 21: 2.38 -1.23 1.88; O 106: 1.76 -1.74 -2.22; O 124: 3.29 -0.60 0.01; O 144: -1.85 -2.40 1.45; O 108: 0.01 0.91 -3.31; O 135: -2.34 1.99 -1.60; O 95: -0.34 -0.20 3.49", "O": "atom 101", "is": "the most changed O within 4 Å", "neighbours_(and_how_many_O_each_metal_has)": "Ga at 1.85 Å (4 O), Zn at 1.86 Å (4 O), In at 2.06 Å (5 O)", "from_the_defect_Å": 2.32, "in_the_perfect_film": "Ga at 1.84 Å (4 O), Zn at 1.89 Å (5 O), In at 2.00 Å (5 O)", "moved_from_there_Å": 0.41, "initial-state_shift_in_r²SCAN_eV": 0.59, "of_which_the_change_from_the_perfect_film_eV": 0.54, "absorption_in_the_perfect_film": {"cross-section_in_Mb_at_every_0.5_eV_from_528_eV": {"r²SCAN, whole hole": "0.00 0.00 0.00 0.00 0.00 0.00 0.02 0.08 0.17 0.33 0.52 0.72 0.88 0.96 0.86 0.76 0.82 0.94 0.96 0.92 0.90 0.78 0.60 0.47 0.40 0.38 0.38 0.37 0.42 0.45 0.40 0.37 0.41 0.42 0.41 0.40 0.38 0.36 0.36 0.36 0.37", "r²SCAN, half a hole": "0.00 0.00 0.00 0.00 0.00 0.01 0.04 0.10 0.19 0.32 0.46 0.61 0.74 0.81 0.84 0.82 0.87 1.05 1.09 1.11 1.13 1.03 0.84 0.68 0.57 0.51 0.47 0.50 0.57 0.52 0.45 0.47 0.49 0.48 0.48 0.47 0.44 0.41 0.40 0.40 0.42", "LAK, whole hole": "0.00 0.00 0.00 0.00 0.00 0.01 0.03 0.09 0.20 0.36 0.57 0.75 0.89 0.92 0.78 0.70 0.81 0.92 0.93 0.89 0.86 0.75 0.58 0.46 0.39 0.37 0.36 0.37 0.41 0.44 0.40 0.36 0.38 0.39 0.39 0.39 0.37 0.36 0.36 0.35 0.36"}, "peaks_in_eV_(and_Mb)": {"r²SCAN, whole hole": "534.5 (0.96), 536.8 (0.97), 542.4 (0.45), 544.4 (0.42)", "r²SCAN, half a hole": "537.9 (1.14), 542.0 (0.57), 544.0 (0.49)", "LAK, whole hole": "534.3 (0.93), 536.8 (0.94), 542.5 (0.44), 544.4 (0.39)"}, "edge_eV": {"r²SCAN, whole hole": 532.27, "r²SCAN, half a hole": 532.25, "LAK, whole hole": 532.18}, "mean_energy_eV": {"r²SCAN, whole hole": 538.79, "r²SCAN, half a hole": 539.1, "LAK, whole hole": 538.71}}, "absorption_with_the_defect": {"cross-section_in_Mb_at_every_0.5_eV_from_528_eV": {"r²SCAN, whole hole": "0.00 0.00 0.00 0.00 0.00 0.00 0.01 0.05 0.15 0.38 0.66 0.85 0.90 0.94 0.98 0.99 0.98 0.97 1.01 0.93 0.70 0.49 0.39 0.37 0.39 0.38 0.37 0.36 0.35 0.37 0.38 0.40 0.40 0.38 0.37 0.37 0.38 0.40 0.41 0.41 0.40", "r²SCAN, half a hole": "0.00 0.00 0.00 0.00 0.00 0.01 0.03 0.08 0.19 0.38 0.61 0.71 0.74 0.83 0.95 1.02 1.03 1.13 1.30 1.31 1.03 0.72 0.58 0.56 0.52 0.48 0.45 0.43 0.42 0.43 0.47 0.49 0.46 0.42 0.41 0.42 0.43 0.45 0.46 0.45 0.47", "LAK, whole hole": "0.00 0.00 0.00 0.00 0.00 0.00 0.01 0.05 0.18 0.45 0.73 0.87 0.90 0.93 0.95 0.96 0.95 0.90 0.94 0.88 0.66 0.47 0.38 0.37 0.38 0.37 0.35 0.34 0.35 0.37 0.37 0.38 0.37 0.36 0.37 0.37 0.37 0.39 0.40 0.39 0.39"}, "peaks_in_eV_(and_Mb)": {"r²SCAN, whole hole": "537.1 (1.01), 543.7 (0.40)", "r²SCAN, half a hole": "537.3 (1.34), 543.4 (0.49)", "LAK, whole hole": "535.7 (0.96), 537.1 (0.95)"}, "edge_eV": {"r²SCAN, whole hole": 532.24, "r²SCAN, half a hole": 532.18, "LAK, whole hole": 532.15}, "mean_energy_eV": {"r²SCAN, whole hole": 538.62, "r²SCAN, half a hole": 538.87, "LAK, whole hole": 538.54}}, "change_from_the_perfect_film_eV": {"edge": {"r²SCAN, whole hole": -0.02, "r²SCAN, half a hole": -0.07, "LAK, whole hole": -0.03}, "mean energy": {"r²SCAN, whole hole": -0.17, "r²SCAN, half a hole": -0.23, "LAK, whole hole": -0.18}}, "run_times": ["r²SCAN ground state, with core levels and field gradients, in VASP, 2 runs (173 to 174 atoms): 734 to 779 s each on 16 vCPUs (AMD EPYC, Intel Xeon).", "r²SCAN single point with a core hole, and its absorption at that density, in VASP, 2 runs (173 to 174 atoms): 1,881 to 2,652 s each on 16 vCPUs (AMD EPYC, Intel Xeon).", "r²SCAN single point with half a core hole, and its absorption at that density, in VASP, 2 runs (173 to 174 atoms): 2,277 to 2,313 s each on 16 vCPUs (AMD EPYC, Intel Xeon).", "LAK single point with a core hole, and its absorption at that density, in VASP, 2 runs (173 to 174 atoms): 1,576 to 2,433 s each on 16 vCPUs (AMD EPYC, Intel Xeon).", "LAK ground state, with core levels and field gradients, in VASP, 2 runs (173 to 174 atoms): 875 to 902 s each on 16 vCPUs (AMD EPYC, Intel Xeon)."]}